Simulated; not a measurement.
{"formula": "LaSi2", "space_group": "P6/mmm", "property": "Bader charges", "method": {"name": "r²SCAN, with Bader's analysis of the density", "program": "our DFT code", "known_error": "In our tests on over 100 crystals, our DFT code's and VASP's mean charges of an element differed by 0.01 e in the median, and by about 0.3 e at most, in perchlorates, where our DFT code's match a calculation with all the electrons."}, "notes": ["A Bader charge is not an oxidation state: in a salt it's usually smaller, and in an alloy it also counts how the atoms share the space.", "Our own script averages the atoms' charges, and gives any maximum of the density on a bond between two like atoms of a non-metal or metalloid to those atoms.", "Electrons between the atoms, as in an electride, count as an atom's unless the density has a maximum there."], "caution": "The crystal's structure or ground state is in some doubt; see the notes after the results.", "structure": {"cell": {"a": 4.118, "c": 4.433}, "sites": [["La", "1a", 0, 0, 0], ["Si", "2d", "1/3", "2/3", 0.5]], "relaxed_in": "r²SCAN", "starting_structure": "a calculated one from the Alexandria database"}, "values": {"mean_charges_e": {"La": 1.41, "Si": -0.71}, "mean_basin_volumes_Å3": {"La": 22.5, "Si": 21.3}}, "ground_state": {"method": "r²SCAN", "program": "our DFT code", "energy_above_hull_meV_per_atom": 33, "magnetic_order": "none"}, "repeats": [{"of": "Bader's analysis", "report": ["The program critic2 divided VASP's r²SCAN density of our DFT code's structure among the atoms by Bader's method.", "Bader charges, in e, as each element's mean: La +1.40 and Si −0.70."]}], "notes_on_the_results": {"notes": ["The remaining notes are on the crystal's structure and ground state.", "The crystal lies 33 meV per atom above another structure of this formula, one from the Materials Project in space group I4_1/amd."]}, "run_times": {"this_property": ["Our DFT code, r²SCAN single point with Bader charges (3 atoms, 3,840 k-points): 11 s on 4 vCPUs (Intel Xeon)."]}}